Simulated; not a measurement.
{"property": "binding of a point defect to a dislocation", "host": "GaN", "host_structure": "wurtzite", "dislocation": "threading screw (c-type) dislocation", "burgers_vector": "[0001], 5.18 Å long", "line": "[0001]", "form": "a bonding that the learned potential proposed", "defect": "Li in place of Ga", "series": ["Substitutes for Ga, and its vacancy, at the threading screw (c-type) dislocation in GaN, by defect", "Li in place of Ga at the dislocations of GaN, by dislocation"], "definition": "The defect's energy in the perfect crystal less that at its best place found at the core, each over the same cell without it, so that a positive value means attraction. The defect is defined by the atoms added and removed, and may take any shape. The main value has the Fermi level at the middle of each method's own gap, and on each side the charge that HSE06 makes stable there, among those found. The cores' own bands keep their filling.", "cell": "A periodic cell of 672 atoms, 10.4 Å long along the line, has two straight dislocations of opposite sign. Each lies 18 Å from the nearest other, and the cell was strained to cancel its mean stress, except along the line. One dislocation takes the defect.", "method": "Plane-wave PAW DFT in our DFT code, at 0 K, with no vibrations or spin–orbit coupling. Every run has a cutoff of 330 eV (the middle of its fade, and below the program's default for many elements) and Gaussian smearing of 0.01 eV. r²SCAN relaxed the structures, at its own lattice. The values in HSE06 and a dielectric-dependent r²SCAN hybrid (18.4% exact exchange, which is 1/ε∞ in r²SCAN) are single points on those. Each supercell's energy follows our DFT code's search for lower electronic states, magnetic ones included. The reference is a perfect supercell of 672 atoms with the same length along the line. Forces are under 0.02 eV/Å, at the k-point (¼, ¼, ¼). Charged cells have Kumagai and Oba's correction, with r²SCAN's static permittivity (a mean of 9.9), and the two cells are aligned by the potential at the atoms farthest from the cores. A charge counts only where our own test finds its carriers bound to the defect, and not spread through the cell or along a core. A carrier that only a hybrid's own relaxation would trap is missed.", "search": "At the core the learned potential PET-MAD made 62 relaxations, from unlike sites and from random leaps. At each charge of the main search another learned potential relaxed 42 starts. DFT relaxed 27 structures: the lowest of those and some sites picked for their strain or bonding, and at other charges its own lowest and some with a bond opened. The perfect crystal was searched likewise, with 10 in DFT.", "known_errors": "This kind of calculation missed its small check against measurements. In Si, r²SCAN binds neutral O 44% and neutral B 90% more strongly than measured, and neutral Au 53% more weakly, though measurements average over sites. A weaker check of sites, mostly against images of nitride alloys, passed with 9 of 10: in eight cases in GaN, AlN and diamond (four from one experiment) r²SCAN puts the solute on the observed side of the core, as its size alone would, and in GaN it picks the dislocation that gathers more Al, but not the one that gathers more Mg. Binding energies in other hosts, and the charge levels, are unchecked. In 15 repeats, a cell with 1.8 times the atoms changed r²SCAN's binding by 0.025 eV (3%) on average, and by up to 0.08 eV (20%) for a charged dopant in GaAs. In 5, a longer line changed it by 0.016 eV (1%) on average. In 29 random cases, two searches from different seeds, one twice as wide and neither with exchanges of atoms, gave main values within 0.05 eV in 25. For a vacancy and an interstitial in SiC they differed by 0.6 and 0.7 eV (19 and 66%). In 6 cases the energy at some charge differed by over 0.1 eV, so the other charges and the levels are less sure. On 67 bindings in 14 semiconductors, r²SCAN in VASP differed by 0.024 eV (2%) on average, and at most by 0.18 eV (43%), for Cu in InP. That leaves out five in which VASP ended in another spin state, and those in which it gave no value. In 58 tests of r²SCAN, PBEsol and RPBE on small cells, these settings gave forces within 0.5% of those at 600 eV with the default cores.", "charge": {"at_the_core": 1, "in_the_perfect_crystal": -2}, "binding_energy_eV": {"r²SCAN": 3.17, "HSE06": 3.71, "dielectric-dependent r²SCAN hybrid": 3.63}, "agreement": "All find attraction. They span 0.54 eV, or 15% of their mean size.", "by_charge": {"+2": {"r²SCAN at the core": "leaves holes in a band", "r²SCAN in the perfect crystal": "leaves holes in a band"}, "+1": {"r²SCAN at the core": "4 N at 1.86–2.21 Å, 1.0 μB", "r²SCAN in the perfect crystal": "4 N at 1.99–2.22 Å, 3.0 μB", "binding_eV": {"r²SCAN": 5.78, "HSE06": 6.9}}, "0": {"r²SCAN at the core": "4 N at 1.88–2.31 Å, 0.0 μB", "r²SCAN in the perfect crystal": "4 N at 1.94–2.13 Å, 2.0 μB", "binding_eV": {"r²SCAN": 4.23, "HSE06": 4.78}}, "−1": {"r²SCAN at the core": "4 N at 1.96–2.31 Å, 1.0 μB", "r²SCAN in the perfect crystal": "4 N at 1.97–2.36 Å, 1.0 μB", "binding_eV": {"r²SCAN": 2.47}}, "−2": {"r²SCAN at the core": "3 N at 1.96–1.98 Å, 0.0 μB", "r²SCAN in the perfect crystal": "4 N at 2.04 Å, 0.0 μB", "binding_eV": {"r²SCAN": 1.43, "HSE06": 1.51}}}, "charge_levels": {"about": "Transitions between the charges that count, in eV above the perfect crystal's valence edge, so with no shallow, hydrogen-like ones. HSE06 has only the charges that r²SCAN makes stable in or near its gap, at the core or in the crystal. The core's are given only within the window in which the clean core stays neutral, as judged by the clean array's bands and by opening a bond to trap two carriers, with like trials of one.", "r²SCAN": {"crystal's_gap": 2.37, "in_the_perfect_crystal": {"0/−1": 0.25, "−1/−2": 0.73}, "window": [1.02, 2.25], "at_the_core": {"+1/0": 1.52, "0/−2": 1.89}, "binding_eV_with_the_Fermi_level_at_the_window's_ends": [3.67, 1.43]}, "HSE06": {"crystal's_gap": 3.21, "in_the_perfect_crystal": {"+1/0": 0.03, "0/−1": 0.41, "−1/−2": 1.19}, "window": [1.36, 3.07], "at_the_core": {"+1/0": 2.15, "0/−2": 2.44}, "binding_eV_with_the_Fermi_level_at_the_window's_ends": [4.45, 1.51]}}, "by_place": {"about": "r²SCAN's binding at each unlike place that it relaxed, with the charge 0 there and in the perfect crystal. It leaves out 1 where the defect didn't hold that charge or the other dislocation changed, which may be lower.", "columns": ["x from the core's middle (Å)", "y", "the clean site's volume (% over the crystal's)", "nearest atoms", "binding (eV)"], "rows": [[-1.6, 0.6, 7.6, "4 N at 1.88–2.31 Å, with 0 μB, for 2 in the crystal", 4.23], [0.7, -1.0, 9.0, "3 N at 1.86–2.15 Å, with 0 μB, for 2 in the crystal", 4.19], [-1.7, 0.7, 7.6, "3 N at 1.86–2.01 Å, with 0 μB, for 2 in the crystal", 3.88], [2.3, 0.5, -2.9, "3 N at 1.86–2.02 Å, with 0 μB, for 2 in the crystal", 3.62], [1.9, 2.0, 2.4, "4 N at 1.95–2.28 Å, with 0 μB, for 2 in the crystal", 3.52], [-1.3, 2.1, -1.7, "4 N at 1.94–2.27 Å, with 0 μB, for 2 in the crystal", 3.34], [2.0, -3.5, -3.5, "4 N at 1.99–2.00 Å, with 0 μB, for 2 in the crystal", 1.79]]}, "structures_in_r²SCAN": {"about": "Of the main states. Atoms are given in Å from the guest, with z along the line, and at the core y normal to {1-100}. The crystal's nearest neighbours are 1.95 Å apart. A Löwdin charge depends on its basis, and suits only a comparison of the two places.", "clean_core": {"period_ang": 5.18, "in_5.18_ang_of_line": {"rings_of_3_4_5_or_7_atoms": {"4": 2, "7": 12}, "atoms_without_their_four_usual_neighbours": {"Ga bonded to 1 Ga and 3 N": 2, "N bonded to 3 Ga and 1 N": 2}}, "shortest_and_longest_bonds_ang": {"Ga–N": [1.88, 2.18], "Ga–Ga": [2.25, 2.25], "N–N": [1.48, 1.48]}, "least_and_greatest_bond_angle_deg": [73, 135]}, "at_the_core": {"ang_from_the_core's_middle": 1.8, "clean_site's_Voronoi_volume_percent_over_the_crystal's": 7.6, "clean_site's_neighbours": {"Ga": 1, "N": 3}, "electron's_potential_energy_at_the_clean_site_over_the_far_atoms'_eV": 0.17, "nearest_atoms": "4 N at 1.86–2.21 Å", "ang_off_its_site": 0.41, "host_atoms_that_moved_over_0.3_bonds": 1, "Lowdin_charge_e": 0.8, "moment_added_to_the_cell_muB": 1.0, "guest's_Hirshfeld_moment_muB": 0.01, "charge_correction_eV": 0.05, "atoms": ["Li 0.00 0.00 0.00", "N -1.25 -1.36 -0.24", "N 0.27 1.52 -1.24", "N 0.45 -0.57 1.95", "N 1.25 -1.34 1.22", "Ga 1.88 -1.42 -0.66", "Ga 0.38 1.43 1.99", "Ga -1.22 2.43 -0.45", "Ga -1.19 -1.26 -2.15", "Ga -2.79 -0.37 0.18", "N -1.25 2.33 1.52", "N 1.85 2.36 0.89", "Ga 1.89 2.42 -1.08", "N 0.40 -0.43 -3.22", "N -2.85 1.43 -0.75", "N 1.64 -1.05 -2.72", "Ga -1.20 -3.07 0.81", "Ga -1.23 -1.31 2.99", "Ga 0.34 1.52 -3.12"]}, "in_the_perfect_crystal": {"nearest_atoms": "4 N at 2.04 Å", "ang_off_its_site": 0.03, "host_atoms_that_moved_over_0.3_bonds": 0, "Lowdin_charge_e": 0.78, "moment_added_to_the_cell_muB": 0.0, "charge_correction_eV": 0.23, "atoms": ["Li 0.00 0.00 0.00", "N 1.67 -0.96 -0.66", "N 0.00 1.93 -0.66", "N -1.67 -0.96 -0.66", "N 0.00 0.00 2.04", "Ga -1.58 -0.91 -2.54", "Ga 0.00 1.82 -2.54", "Ga 1.58 -0.91 -2.54", "Ga -3.14 -0.02 0.00", "Ga 3.14 -0.02 0.00", "Ga 1.56 2.73 0.00", "Ga -1.59 -2.71 0.00", "Ga -1.56 2.73 0.00", "Ga 1.59 -2.71 0.00", "Ga 1.56 -0.90 2.58", "Ga -1.56 -0.90 2.58", "Ga 0.00 1.80 2.58", "N 0.00 0.00 -3.23"]}}, "run_times": ["r²SCAN relaxation of the host alone in the dipole's cell, with a search for lower electronic states, in our DFT code (672 atoms): 733 s on 32 vCPUs (AMD EPYC).", "a search of a defect's sites and shapes, with the learned potential PET-MAD, 2 runs (672 atoms): 172 to 212 s each on 16 vCPUs (AMD EPYC).", "r²SCAN relaxation of the defect in the dipole's cell, with a search for lower electronic states, in our DFT code, 27 runs (672 atoms): 39 to 399 s each on one H100.", "relaxations with a learned potential, and not DFT, 10 runs (672 atoms): 4 to 16 s each on one shared H100.", "r²SCAN relaxation of the host after the guest has left, in the dipole's cell, with a search for lower electronic states, in our DFT code, 2 runs (672 atoms): 42 to 45 s each on one H100.", "HSE06 single point of the defect in the dipole's cell, with a search for lower electronic states, in our DFT code, 3 runs (672 atoms): 84 to 88 s each on one H100.", "HSE06 single point of the host alone in the dipole's cell, with a search for lower electronic states, in our DFT code (672 atoms): 83 s on one H200.", "r²SCAN relaxation of carriers that the clean core traps, in the dipole's cell, with a search for lower electronic states, in our DFT code, 8 runs (672 atoms): 875 to 9,835 s each on 32 vCPUs (AMD EPYC, AMD EPYC 9755, Intel Xeon).", "HSE06 single point of carriers that the clean core traps, in the dipole's cell, with a search for lower electronic states, in our DFT code (672 atoms): 83 s on one H200.", "HSE06 single point of carriers that the clean core traps, in the dipole's cell, with a search for lower electronic states, in our DFT code, which lacked memory, which ended unfinished, 2 runs: 1,740 to 2,451 s each on 60 vCPUs (AMD EPYC).", "HSE06 single point of carriers that the clean core traps, in the dipole's cell, with a search for lower electronic states, in our DFT code, 2 runs (672 atoms): 4,085 to 4,305 s each on 32 vCPUs (Intel Xeon).", "dielectric-dependent r²SCAN hybrid single point of the defect in the dipole's cell, with a search for lower electronic states, in our DFT code (672 atoms): 104 s on one H100.", "dielectric-dependent r²SCAN hybrid single point of the host alone in the dipole's cell, with a search for lower electronic states, in our DFT code (672 atoms): 111 s on one H100.", "r²SCAN relaxation of the host alone in the perfect supercell, with a search for lower electronic states, in our DFT code (672 atoms): 531 s on 32 vCPUs (AMD EPYC).", "r²SCAN relaxation of the defect in the perfect supercell, with a search for lower electronic states, in our DFT code, 10 runs (672 atoms): 38 to 324 s each on one H100.", "HSE06 single point of the defect in the perfect supercell, with a search for lower electronic states, in our DFT code, 4 runs (672 atoms): 86 to 118 s each on one H100.", "HSE06 single point of the host alone in the perfect supercell, with a search for lower electronic states, in our DFT code (672 atoms): 81 s on one H100.", "dielectric-dependent r²SCAN hybrid single point of the defect in the perfect supercell, with a search for lower electronic states, in our DFT code (672 atoms): 108 s on one H100.", "dielectric-dependent r²SCAN hybrid single point of the host alone in the perfect supercell, with a search for lower electronic states, in our DFT code (672 atoms): 99 s on one H200."]}